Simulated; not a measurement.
{"formula": "Fe2As3Se", "space_group": "Pm", "property": "band gap", "method": {"name": "HSE06, without phonons or spin–orbit coupling", "program": "dft", "known_error": "In our tests HSE06 left no gap in two magnets that are measured to have one of about 1 eV or more."}, "notes": ["The calculation keeps the crystal's symmetry, so it could miss a gap that needs orbitals or charges to order, or atoms to pair.", "The remaining notes are on the crystal's structure and ground state.", "r²SCAN can give a metal moments that are too large, or that the real one lacks, and can choose the wrong order."], "structure": {"cell": {"a": 5.117, "b": 3.106, "c": 5.933, "beta": 90.48}, "sites": [["Fe", "1a", 0, 0, 0], ["Fe", "1b", 0.4962, 0.5, 0.4976], ["As", "1a", 0.1813, 0, 0.6332], ["As", "1a", 0.8138, 0, 0.3638], ["As", "1b", 0.6925, 0.5, 0.8539], ["Se", "1b", 0.3145, 0.5, 0.1308]], "relaxed_in": "r²SCAN", "starting_structure": "a calculated one from the Open Quantum Materials Database"}, "values": {"band_gap_eV": 0.0}, "ground_state": {"method": "r²SCAN", "program": "dft", "energy_above_hull_meV_per_atom": 31, "band_gap_eV": 0.0, "magnetic_order": "ferrimagnetic"}, "notes_on_the_results": {"notes": ["Neither spin has a gap at the Fermi level in HSE06."]}, "run_times": {"this_property": ["HSE06 single point with band energies, 2 runs (6 atoms, 180 k-points, bands at 12 k-points, spin-polarised): 47 to 57 s each on 16 vCPUs (AMD EPYC).", "PBEsol+U single point, 6 runs (6 atoms, 45 k-points, spin-polarised): 6 to 36 s each on 4 vCPUs (AMD EPYC), summing to 99 s.", "PBEsol+U search for the lowest filling of the orbitals (6 atoms, 45 k-points, spin-polarised, light settings): 44 s on 4 vCPUs (AMD EPYC).", "Together these used 37 vCPU-minutes."]}}